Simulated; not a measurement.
{"formula": "Tl2PtCl6", "space_group": "Fm-3m", "property": "infrared spectrum", "method": {"name": "r²SCAN+rVV10, from the harmonic vibrations at Γ and the Born charges, with the response to a field in r²SCAN", "program": "dft", "known_error": "In our tests of r²SCAN on 200 measured infrared and Raman lines of 41 crystals, half of the frequencies were within 1.6% and nine in ten within 7%, soft ones worst, but no intensity was compared with a measurement."}, "notes": ["By symmetry, the optical modes are A1g + Eg + 2T2g, seen in Raman spectra alone; 3T1u, seen in infrared spectra alone; and T1g + T2u, seen in neither.", "Only a few kinds of bond are examined in naming a mode's motion, so it may also stretch others.", "The lines are at their harmonic, transverse frequencies. Stability away from Γ wasn't calculated. Intensities are areas, averaged over directions and for a mole of the formula as it's written. A relative one has the largest as 100, and is null where symmetry forbids the line. Only the main shares of the kinetic energy are given.", "The values leave out spin–orbit coupling.", "The remaining notes are on the crystal's structure and ground state.", "In our tests on compounds of Rh, Ir, Pd, Pt or Au with oxygen or a halogen, the gap in r²SCAN+rVV10 was typically 30 to 50% narrower than HSE06's, which may itself be too wide."], "structure": {"cell": {"a": 9.694}, "sites": [["Tl", "8c", 0.25, 0.25, 0.25], ["Pt", "4a", 0, 0, 0], ["Cl", "24e", 0.2399, 0, 0]], "relaxed_in": "r²SCAN+rVV10", "starting_structure": "a measured one from the Crystallography Open Database"}, "values": {"infrared_active_lines": 3, "strongest_line_cm-1": 332, "its_intensity_km_per_mol": 329, "total_intensity_km_per_mol": 586, "highest_polar_longitudinal_frequency_cm-1": 341, "lines": [{"frequency_cm-1": 34, "symmetry": "T2g", "relative_intensity": null, "raman_active": true, "kinetic_energy": "Tl 100%"}, {"frequency_cm-1": 43, "symmetry": "T1u", "relative_intensity": 61, "raman_active": false, "kinetic_energy": "Tl 50%, Pt 26%, Cl 24%"}, {"frequency_cm-1": 46, "symmetry": "T1g", "relative_intensity": null, "raman_active": false, "kinetic_energy": "Cl 100%", "motion": "turns PtCl₆ groups"}, {"frequency_cm-1": 150, "symmetry": "T2u", "relative_intensity": null, "raman_active": false, "kinetic_energy": "Cl 100%", "motion": "bends PtCl₆ groups"}, {"frequency_cm-1": 161, "symmetry": "T2g", "relative_intensity": null, "raman_active": true, "kinetic_energy": "Cl 100%", "motion": "bends PtCl₆ groups"}, {"frequency_cm-1": 181, "symmetry": "T1u", "relative_intensity": 17, "raman_active": false, "kinetic_energy": "Cl 78%, Pt 22%", "motion": "bends PtCl₆ groups"}, {"frequency_cm-1": 318, "symmetry": "Eg", "relative_intensity": null, "raman_active": true, "kinetic_energy": "Cl 100%", "motion": "stretches Pt–Cl antisymmetrically"}, {"frequency_cm-1": 332, "symmetry": "T1u", "relative_intensity": 100, "raman_active": false, "kinetic_energy": "Cl 71%, Pt 29%", "motion": "stretches Pt–Cl antisymmetrically"}, {"frequency_cm-1": 350, "symmetry": "A1g", "relative_intensity": null, "raman_active": true, "kinetic_energy": "Cl 100%", "motion": "stretches Pt–Cl symmetrically"}]}, "ground_state": {"method": "r²SCAN+rVV10", "program": "dft", "energy_above_hull_meV_per_atom": 0, "magnetic_order": "none"}, "notes_on_the_results": {"notes": ["The Born charges, as means over directions and each element's atoms, are 1.92 for Tl, 1.53 for Pt and −0.89 for Cl. A line's dipole needn't follow from the mean Born charges, since their principal values run from −1.34 to −0.67 for Cl. A flat surface's strongest phonon polariton, at which the permittivity is −1, lies at 339 cm⁻¹."]}, "run_times": {"this_property": ["r²SCAN+rVV10 finite-difference Γ-point phonons with their ground state (9 atoms, 4×4×4 k-mesh): 17 s on 16 vCPUs (AMD EPYC).", "r²SCAN DFPT permittivity and Born charges with their ground state (9 atoms, 4×4×4 k-mesh, further k-points of its own for the field's response): 31 s on 4 vCPUs (AMD EPYC).", "Together these used 6.6 vCPU-minutes."]}}